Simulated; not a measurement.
{"formula": "MoSeS", "space_group": "P-6m2", "property": "Seebeck coefficient against doping and temperature", "of": {"carriers": "holes"}, "method": {"name": "Boltzmann equation at a constant relaxation time, on r²SCAN's bands with spin–orbit coupling and without rVV10", "program": "The DFT code and BoltzTraP2 26.3.1", "known_error": "In our tests on 18 doped crystals with gaps under 1 eV in r²SCAN, it missed 76 measured coefficients by 24 μV/K in the median, and nine in ten by under 100. Our checks add no k-points between the lines that a note describes, so a value can occasionally be off by several times what they show, above all where many bands cross near an edge, as in a supercell."}, "notes": ["Each mass is that of one parabolic band with as many holes and the same conductivity or Seebeck coefficient. Those are of the holes alone, and count the undoped crystal's own among them.", "The values without an axis are for grains of all orientations side by side.", "While one sign of carrier conducts, the coefficient depends on how the relaxation time changes with energy, and not on its length. The second set of values has scattering in proportion to the density of states, which in doped crystals missed measurements by more, nearly always falling short, and sometimes had the wrong sign.", "The highest power factor is sought among the dopings of 10¹⁷ to 10²¹ per cm³ that give the coefficient the carriers' own sign, and leave the Fermi level within 0.5 eV of the gap.", "Doping only moves the Fermi level in the static crystal's bands, which is crude at 10²¹ per cm³. Phonon drag and polarons are left out, and whether the crystal can be so doped or so heated isn't calculated."], "caution": "Some of these results are doubtful; see the notes after them.", "values": {"net_doping_per_cm3": [1e+18, 1e+19, 1e+20, 1e+21], "seebeck_coefficient_microvolt_per_K": {"300 K": [486, 292, 137, 42], "600 K": [530, 407, 223, 85], "900 K": [8, 358, 281, 124]}, "seebeck_coefficient_with_scattering_by_density_of_states_microvolt_per_K": {"300 K": [419, 225, 62, 2], "600 K": [464, 320, 141, 25], "900 K": [-34, 274, 194, 51]}, "seebeck_coefficient_by_axis_microvolt_per_K": {"a": {"300 K": [490, 297, 144, 44], "600 K": [519, 415, 231, 88], "900 K": [-45, 342, 288, 127]}, "c": {"300 K": [474, 280, 116, 25], "600 K": [573, 380, 195, 66], "900 K": [484, 431, 252, 105]}}, "conductivity_over_relaxation_time_1e18_per_ohm_m_s": {"300 K": [0.033, 0.33, 3.2, 24], "600 K": [0.033, 0.3, 2.9, 23], "900 K": [0.19, 0.32, 2.6, 21]}, "conductivity_over_relaxation_time_by_axis_1e18_per_ohm_m_s": {"a": {"300 K": [0.037, 0.37, 3.7, 31], "600 K": [0.039, 0.35, 3.5, 29], "900 K": [0.26, 0.4, 3.2, 27]}, "c": {"300 K": [0.026, 0.26, 2.3, 10], "600 K": [0.021, 0.2, 1.8, 10], "900 K": [0.058, 0.17, 1.4, 9.5]}}, "undoped_seebeck_coefficient_microvolt_per_K": {"300 K": -201, "600 K": -101, "900 K": -68}, "undoped_seebeck_coefficient_with_scattering_by_density_of_states_microvolt_per_K": {"300 K": 282, "600 K": -33, "900 K": -100}, "undoped_seebeck_coefficient_by_axis_microvolt_per_K": {"a": {"300 K": -383, "600 K": -186, "900 K": -119}, "c": {"300 K": 1235, "600 K": 706, "900 K": 480}}, "undoped_conductivity_over_relaxation_time_1e18_per_ohm_m_s": {"300 K": 1.1e-05, "600 K": 0.014, "900 K": 0.19}, "undoped_conductivity_over_relaxation_time_by_axis_1e18_per_ohm_m_s": {"a": {"300 K": 1.5e-05, "600 K": 0.019, "900 K": 0.27}, "c": {"300 K": 3.8e-06, "600 K": 0.0041, "900 K": 0.05}}, "undoped_carriers_of_each_sign_per_cm3": {"300 K": 150000000000000.0, "600 K": 2e+17, "900 K": 3.1e+18}, "fermi_level_below_the_valence_band_top_eV": {"300 K": [-0.08, -0.01, 0.08, 0.27], "600 K": [-0.22, -0.1, 0.03, 0.25], "900 K": [-0.3, -0.21, -0.03, 0.23]}, "conductivity_mass_in_electron_masses": {"300 K": [0.85, 0.85, 0.88, 1.2], "600 K": [0.93, 0.93, 0.96, 1.2], "900 K": [1.1, 1.1, 1.1, 1.3]}, "seebeck_mass_in_electron_masses": {"300 K": [0.94, 0.96, 1.2, 1.4], "600 K": [1.2, 1.2, 1.3, 1.5], "900 K": [null, 1.3, 1.4, 1.6]}, "highest_power_factor_over_relaxation_time_1e10_W_per_m_K2_s": {"300 K": 6.9, "600 K": 18, "900 K": 33}, "doping_at_that_power_factor_per_cm3": {"300 K": 2e+20, "600 K": 4e+20, "900 K": 9e+20}, "seebeck_coefficient_at_that_power_factor_microvolt_per_K": {"300 K": 102, "600 K": 138, "900 K": 132}, "gap_of_these_bands_eV": 0.64}, "structure": {"cell": {"a": 3.237, "c": 12.766}, "sites": [["Mo", "1a", 0, 0, 0], ["Mo", "1d", "1/3", "2/3", 0.5], ["Se", "2g", 0, 0, 0.3683], ["S", "2h", "1/3", "2/3", 0.1204]], "relaxed_in": "r²SCAN+rVV10", "starting_structure": "a calculated one from the Alexandria database"}, "ground_state": {"method": "r²SCAN+rVV10", "program": "dft", "energy_above_hull_meV_per_atom": 13, "magnetic_order": "none"}, "notes_on_the_results": {"notes": ["The undoped crystal's own electrons and holes change the coefficient by 10 μV/K or more up to 10¹⁸ per cm³ at 600 K and up to 10¹⁹ at 900 K, and the second set's often at heavier doping and lower temperature too. Those values hang on the gap, and on giving electrons and holes the same relaxation time. r²SCAN usually makes a gap too narrow. HSE06 gives these bands a gap of 0.97 eV.", "The bands have a gap of 0.64 eV, against a gap of 0.65 eV without spin–orbit coupling.", "The sums count the calculated bands' states within 1.2 eV of the band edges, with BoltzTraP2's limit on the Fermi function's argument (fd._FD_XMAX) set to 60. For the second set, our script finds the mean squared velocity at each energy in bins of 0.005 meV, on up to eight randomly shifted k-meshes.", "BoltzTraP2 interpolated the bands from 238 k-points that symmetry leaves distinct, and misses further points near the edges by about 1 meV. The crystal's lattice planes lie up to 12.8 Å apart, so each k-point near a band edge was put on a line of 12 across the zone, at right angles to those planes. As a check, the sums were repeated with lines of half as many, and with a Fourier series that is smoother from one line to the next, each time with other random shifts. That changes the given tables of Seebeck coefficients and conductivities by 3% or less, with a coefficient's size taken as at least 86 μV/K and at most 500. A Seebeck mass is also null where the coefficient is under 10 μV/K in size.", "The undoped values hang on the gap, and the coefficient above all on the assumption that electrons and holes have the same relaxation time. At 300 K the two sets disagree even in its sign, so the bands alone don't settle it. At 300 K they hold only for a perfect crystal, since a real one's defects can outnumber so few carriers.", "The remaining notes are on the crystal's structure and ground state.", "At its size, the gap in r²SCAN+rVV10 is typically 20 to 40% too narrow, by our tests, and can be under half the real one."]}, "run_times": {"this_property": ["r²SCAN single point, 2 runs (6 atoms): 5 s (98 k-points) and 7 s (432 k-points) on 4 vCPUs (AMD EPYC).", "r²SCAN single point with band energies, 2 runs (6 atoms, 300 k-points): 6 s (bands at 13 k-points) and 13 s (bands at 124 k-points) on 4 vCPUs (AMD EPYC).", "r²SCAN+SOC single point with band energies, 2 runs (6 atoms, 243 k-points): 13 s (bands at 38 k-points) and 14 s (bands at 68 k-points) on 16 vCPUs (AMD EPYC).", "r²SCAN+SOC single point with band energies, 2 runs (6 atoms, 243 k-points): 23 s (bands at 20 k-points) and 2.2 min (bands at 150 k-points) on 4 vCPUs.", "BoltzTraP2, band interpolation and Boltzmann transport, 3 runs (6 atoms, 12 bands): from 33 s (160 irreducible k-points) to 35 s (238 irreducible k-points) on 4 vCPUs (AMD EPYC), summing to 1.7 min.", "Together these used 26 vCPU-minutes."]}}